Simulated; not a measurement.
{"formula": "SrRu2P2", "space_group": "I4/mmm", "property": "optical response and colour of a metal", "method": {"name": "r²SCAN", "program": "dft", "known_error": "In our tests on 21 metals, its reflectance near 633 nm missed the measured one by 4 percentage points in the median, but by 19 to 28 in copper, TiN and AuAl₂, and in an earlier test by 38 in VN."}, "notes": ["The spectrum is that of independent particles, without local fields or spin–orbit coupling. The free electrons' damping isn't calculated, but taken as 0.1 eV. The transitions between bands are smeared by 0.1 eV, and their lifetimes, which would smooth peaks and dips, are left out.", "A reflectance is a flat surface's at normal incidence, and the colour is that of its mirror reflection in daylight. They and ε are means over polarisations. The film is free-standing and has that mean ε, and the sunlight is AM1.5G. The sphere is far smaller than the wavelength, and a value for a range is a mean over photon energy. The dip is the lowest clear local minimum from 390 to 750 nm, and its place is only rough.", "The lowest plasmon is taken as the first energy at which ε₁ rises through zero with an ε₂ under 2, or under 5 if that zero is sharp. The strongest peak of energy loss can lie far higher. Over 8 eV ε₁ often grazes zero, so the plasmon can be many eV wide, and another zero could have counted. Its energy hasn't been tested against measurement."], "structure": {"cell": {"a": 4.029, "c": 11.359}, "sites": [["Sr", "2a", 0, 0, 0], ["Ru", "4d", 0, 0.5, 0.25], ["P", "4e", 0, 0, 0.3496]], "relaxed_in": "r²SCAN", "starting_structure": "a calculated one from the Materials Project"}, "values": {"unscreened_plasma_energy_of_free_electrons_eV": 3.8, "least_unscreened_plasma_energy_over_polarisations_eV": 3.38, "polarisation_of_plasmon_and_onset": "across c", "lowest_plasmon_eV": 17.98, "interband_onset_eV": null, "reflectance_percent": {"450 nm": 43, "550 nm": 38, "633 nm": 45, "650 nm": 47}, "permittivity_at_633_nm": {"ε1": 2.7, "ε2": 13}, "dip_in_reflectance": {"wavelength_nm": 520, "reflectance_percent": 37}, "interband_ε2": {"0.5 eV": 11, "0.75 eV": 10, "1 eV": 10, "1.25 eV": 10, "1.5 eV": 14, "2 eV": 13, "3 eV": 12, "5 eV": 7.9}, "colour_CIELAB": {"L*": 69, "a*": 7, "b*": -4, "C*": 8}, "sunlight_absorbed_by_an_opaque_piece_percent": 55, "daylight_through_a_10_nm_film_percent": 36, "width_of_hyperbolic_range_eV": 0.0, "absorption_of_a_small_sphere_in_water_um2_per_um3": {"400 to 700 nm": 17, "700 to 1350 nm": 6.6}, "mean_interband_ε2_from_800_to_2500_nm": 11}, "ground_state": {"method": "r²SCAN", "program": "dft", "energy_above_hull_meV_per_atom": 0, "magnetic_order": "none"}, "notes_on_the_results": {"notes": ["The free electrons' plasma energy is 3.80 eV (4.0 across c and 3.4 along c). The plasmon is given for light polarised across c, where the crystal conducts best. That polarisation's ε₁ first rises through zero at 0.87 eV, but with an ε₂ of 9.5 that is too damped to count as a plasmon. The lowest zero that is sharp, or has little loss, is the plasmon at 17.98 eV.", "Up to 8 eV, the mean ε₂ of the transitions between bands has local peaks of 20 at 1.7 eV, 13 at 2.8 eV and 8.4 at 5.1 eV. For light polarised across c, the ε₂ of the transitions between bands is already over 1 at 0.3 eV, the lowest energy that is looked at, so no onset is given. A clear window, in which it stays under 1 just above the plasmon, is looked for only where the plasmon lies under 5 eV.", "At 633 nm, by axis, ε is 4.7 + 16i across c and −1.3 + 7.7i along c. Depending on the polarisation, it reflects 46% across c and 42% along c, a contrast of 4 points.", "Between 0.5 and 5 eV, a small sphere of it in water absorbs with its most prominent peak at 4.76 eV, where its cross-section for each volume is 37 μm² per μm³ and ε is 1.3 + 7.2i for the polarisation that absorbs most. The sphere's plasmon needs ε₁ near −3.5 and a small ε₂.", "From 5.15 eV to 6.08 eV, ε₁ is negative for one polarisation and positive for another, and that is the widest of several such stretches. But to count as hyperbolic it has to be larger in size than ε₂ in both, and no such range is 0.05 eV wide. Within that stretch it comes nearest at 5.56 eV, where ε is −1.2 + 7.0i across c and 7.6 + 6.5i along c."]}, "run_times": {"this_property": ["r²SCAN single point with independent-particle optics (5 atoms, 800 k-points, 43 empty bands): 4.5 min on 4 vCPUs (AMD EPYC)."]}}